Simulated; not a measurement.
{"formula": "Rh3Zn2Ga", "space_group": "Cmmm", "property": "optical response and colour of a metal", "method": {"name": "r²SCAN", "program": "dft", "known_error": "In our tests on 21 metals, its reflectance near 633 nm missed the measured one by 4 percentage points in the median, but by 19 to 28 in copper, TiN and AuAl₂, and in an earlier test by 38 in VN."}, "notes": ["The spectrum is that of independent particles, without local fields or spin–orbit coupling. The free electrons' damping isn't calculated, but taken as 0.1 eV. The transitions between bands are smeared by 0.1 eV, and their lifetimes, which would smooth peaks and dips, are left out.", "A reflectance is a flat surface's at normal incidence, and the colour is that of its mirror reflection in daylight. They and ε are means over polarisations. The film is free-standing and has that mean ε, and the sunlight is AM1.5G. The sphere is far smaller than the wavelength, and a value for a range is a mean over photon energy.", "The lowest plasmon is taken as the first energy at which ε₁ rises through zero with an ε₂ under 2, or under 5 if that zero is sharp. The strongest peak of energy loss can lie far higher. Over 8 eV ε₁ often grazes zero, so the plasmon can be many eV wide, and another zero could have counted. Its energy hasn't been tested against measurement."], "values": {"unscreened_plasma_energy_of_free_electrons_eV": 6.32, "least_unscreened_plasma_energy_over_polarisations_eV": 6.24, "polarisation_of_plasmon_and_onset": "none, as they are those of the mean ε", "lowest_plasmon_eV": 19.14, "interband_onset_eV": null, "reflectance_percent": {"450 nm": 50, "550 nm": 49, "633 nm": 47, "650 nm": 48}, "permittivity_at_633_nm": {"ε1": 0.76, "ε2": 14}, "interband_ε2": {"0.5 eV": 19, "0.75 eV": 13, "1 eV": 13, "1.25 eV": 12, "1.5 eV": 12, "2 eV": 14, "3 eV": 12, "5 eV": 4.1}, "colour_CIELAB": {"L*": 75, "a*": -2, "b*": -1, "C*": 2}, "sunlight_absorbed_by_an_opaque_piece_percent": 40, "daylight_through_a_10_nm_film_percent": 28, "width_of_hyperbolic_range_eV": 0.0, "absorption_of_a_small_sphere_in_water_um2_per_um3": {"400 to 700 nm": 18, "700 to 1350 nm": 8.3}, "mean_interband_ε2_from_800_to_2500_nm": 13}, "structure": {"cell": {"a": 4.225, "b": 12.677, "c": 5.974}, "sites": [["Rh", "4k", 0, 0, 0.2512], ["Rh", "8n", 0, 0.3317, 0.2543], ["Zn", "2b", 0.5, 0, 0], ["Zn", "2c", 0.5, 0, 0.5], ["Zn", "4i", 0, 0.1666, 0], ["Ga", "4j", 0, 0.1637, 0.5]], "relaxed_in": "r²SCAN", "starting_structure": "a calculated one from the Alexandria database"}, "ground_state": {"method": "r²SCAN", "program": "dft", "energy_above_hull_meV_per_atom": 1, "magnetic_order": "none"}, "notes_on_the_results": {"notes": ["The free electrons' plasma energy is 6.32 eV (6.4 along a, 6.2 along b and 6.3 along c). The mean ε₁ first rises through zero at 1.84 eV, but with an ε₂ of 14 that is too damped to count as a plasmon. The lowest zero that is sharp, or has little loss, is the plasmon at 19.14 eV.", "Up to 8 eV, the mean ε₂ of the transitions between bands has local peaks of 16 at 2.3 eV and 8.7 at 6.0 eV. It is already over 1 at 0.3 eV, the lowest energy that is looked at, so no onset is given. A clear window, in which it stays under 1 just above the plasmon, is looked for only where the plasmon lies under 5 eV.", "Between 0.5 and 5 eV, a small sphere of it in water absorbs with its most prominent peak at 4.56 eV, where its cross-section for each volume is 69 μm² per μm³ and ε is −0.47 + 5.2i for the polarisation that absorbs most. The sphere's plasmon needs ε₁ near −3.5 and a small ε₂.", "From 1.79 eV to 1.87 eV, ε₁ is negative for one polarisation and positive for another, and that is the widest of several such stretches. But to count as hyperbolic it has to be larger in size than ε₂ in both, and no such range is 0.05 eV wide. Within that stretch it comes nearest at 1.83 eV, where ε is −0.35 + 14i along a, −0.29 + 14i along b and 0.38 + 14i along c."]}, "run_times": {"this_property": ["r²SCAN single point with independent-particle optics (12 atoms, 420 k-points, 210-point k-mesh for the optics, 171 bands, k·p interpolation between the k-points): 4.0 min on 4 vCPUs (AMD EPYC)."]}}